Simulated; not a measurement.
{"formula": "Y4PtIn3", "space_group": "P4/mmm", "property": "optical response and colour of a metal", "method": {"name": "r²SCAN", "program": "dft", "known_error": "In our tests on 21 metals, its reflectance near 633 nm missed the measured one by 4 percentage points in the median, but by 19 to 28 in copper, TiN and AuAl₂, and in an earlier test by 38 in VN."}, "notes": ["The spectrum is that of independent particles, without local fields or spin–orbit coupling. The free electrons' damping isn't calculated, but taken as 0.1 eV. The transitions between bands are smeared by 0.1 eV, and their lifetimes, which would smooth peaks and dips, are left out.", "A reflectance is a flat surface's at normal incidence, and the colour is that of its mirror reflection in daylight. They and ε are means over polarisations. The film is free-standing and has that mean ε, and the sunlight is AM1.5G. The sphere is far smaller than the wavelength, and a value for a range is a mean over photon energy. The dip is the lowest clear local minimum from 390 to 750 nm, and its place is only rough.", "These are the figures of the magnetic order that is given, and can change much with that order. The plasma energy and colour can be far off if the moments are false.", "The lowest plasmon is taken as the first energy at which ε₁ rises through zero with an ε₂ under 2, or under 5 if that zero is sharp. The strongest peak of energy loss can lie far higher. Over 8 eV ε₁ often grazes zero, so the plasmon can be many eV wide, and another zero could have counted. Its energy hasn't been tested against measurement."], "caution": "The crystal's structure or ground state is in some doubt; see the notes after the results.", "values": {"unscreened_plasma_energy_of_free_electrons_eV": 3.94, "least_unscreened_plasma_energy_over_polarisations_eV": 3.11, "polarisation_of_plasmon_and_onset": "across c", "lowest_plasmon_eV": 12.07, "interband_onset_eV": null, "reflectance_percent": {"450 nm": 55, "550 nm": 52, "633 nm": 52, "650 nm": 51}, "permittivity_at_633_nm": {"ε1": 0.72, "ε2": 18}, "dip_in_reflectance": {"wavelength_nm": 660, "reflectance_percent": 51}, "interband_ε2": {"0.5 eV": 36, "0.75 eV": 47, "1 eV": 32, "1.25 eV": 25, "1.5 eV": 20, "2 eV": 18, "3 eV": 11, "5 eV": 7.9}, "colour_CIELAB": {"L*": 78, "a*": -1, "b*": -2, "C*": 3}, "sunlight_absorbed_by_an_opaque_piece_percent": 42, "daylight_through_a_10_nm_film_percent": 24, "width_of_hyperbolic_range_eV": 0.0, "absorption_of_a_small_sphere_in_water_um2_per_um3": {"400 to 700 nm": 17, "700 to 1350 nm": 6.2}, "mean_interband_ε2_from_800_to_2500_nm": 32}, "structure": {"cell": {"a": 3.519, "c": 16.293}, "sites": [["Y", "2g", 0, 0, 0.1034], ["Y", "2g", 0, 0, 0.368], ["Pt", "1c", 0.5, 0.5, 0], ["In", "1d", 0.5, 0.5, 0.5], ["In", "2h", 0.5, 0.5, 0.2381]], "relaxed_in": "r²SCAN", "starting_structure": "a calculated one from the Alexandria database"}, "ground_state": {"method": "r²SCAN", "program": "dft", "energy_above_hull_meV_per_atom": 54, "magnetic_order": "antiferromagnetic", "kind_of_order_is_decided_in_this_method": false}, "notes_on_the_results": {"notes": ["The free electrons' plasma energy is 3.94 eV (4.3 across c and 3.1 along c). The plasmon is given for light polarised across c, where the crystal conducts best. That polarisation's ε₁ first rises through zero at 1.79 eV, but with an ε₂ of 18 that is too damped to count as a plasmon. The lowest zero that is sharp, or has little loss, is the plasmon at 12.07 eV.", "Up to 8 eV, the mean ε₂ of the transitions between bands has a local peak of 47 at 0.7 eV. For light polarised across c, the ε₂ of the transitions between bands is already over 1 at 0.3 eV, the lowest energy that is looked at, so no onset is given. A clear window, in which it stays under 1 just above the plasmon, is looked for only where the plasmon lies under 5 eV.", "At 633 nm, by axis, ε is 1.8 + 18i across c and −1.4 + 19i along c. Depending on the polarisation, it reflects 50% across c and 54% along c, a contrast of 4 points.", "The absorption of a small sphere of it in water has no strong, clear peak between 0.5 and 5 eV, but rises to 63 μm² per μm³ by 5 eV. The sphere's plasmon needs ε₁ near −3.5 and a small ε₂.", "From 3.82 eV to 5.16 eV, ε₁ is negative for one polarisation and positive for another, and that is the widest of several such stretches. But to count as hyperbolic it has to be larger in size than ε₂ in both, and no such range is 0.05 eV wide. Within that stretch it comes nearest at 4.57 eV, where ε is −1.7 + 8.9i across c and 1.6 + 8.2i along c.", "The remaining notes are on the crystal's structure and ground state.", "The magnetic order is undecided, since the lowest states are too close to rank with confidence. Only some starts reach its moments, and DFT often gives such a metal moments that the real one lacks, so this one's may not be real."]}, "run_times": {"this_property": ["r²SCAN single point with independent-particle optics (8 atoms, 484 k-points, 242-point k-mesh for the optics, 135 bands, k·p interpolation between the k-points, spin-polarised): 2.3 min on 4 vCPUs (AMD EPYC)."]}}